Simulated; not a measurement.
{"formula": "CaLa2Pd4Ga3", "space_group": "P-4m2", "property": "orbital make-up of the electronic states", "method": {"name": "r²SCAN, with Löwdin's projections of the states", "program": "our DFT code", "known_error": "In our tests on 61 crystals, our DFT code and VASP agreed within 0.05 eV on a centre and 1 point on a share nine times in ten, but another choice of orbitals often changes a share by 10 to 60% of itself, and typically moves a centre by 0.1 eV, or by 0.3 for an early metal's d and 0.7 for a metal's p."}, "notes": ["Our DFT code projects the states on free atoms' orbitals, made orthogonal by Löwdin's method, and our own script averages over energy, so counts and shares are approximate.", "A shell's centre is the mean energy of the middle 80% of its filled states, over all its element's atoms, and its marks are the means around their 10% and 90% points. Its count includes its share of the bonds, so a formally empty shell has one too.", "Energies are from the Fermi level, and states are counted down to −12 eV, or −17 for La 5d, Ga 4s and Ga 4p. A shell may have gaps between its marks, so its centre is a mean and needn't be a level. Weight in a distant band can pull a mark far out, and the centre too.", "Densities of states are of both spins, and are converged to about 5%, except beside narrow peaks and in dips. Those at the Fermi level are averaged over about 0.1 eV, so beside a steep edge they take in its tail.", "The rest of the states lies in shells that aren't named, such as most elements' outer s, or in no orbital, as between the atoms. Most metals' empty p shells aren't projected on, so their neighbours' counts and shares take in part of that weight.", "The empty d shell of Ca is projected on for the shares, and not for the counts.", "The d shells of Ca and La are wide enough to take in part of the neighbours' states, so their weight in the filled states and at the Fermi level can be too high.", "The f shell of La is empty in the free atom, so its count is mixed in from other states, and its weight in the filled states and at the Fermi level depends much on the projection."], "structure": {"cell": {"a": 4.318, "c": 11.282}, "sites": [["Ca", "1a", 0, 0, 0], ["La", "2g", 0, 0.5, 0.273], ["Pd", "1c", 0.5, 0.5, 0.5], ["Pd", "1d", 0, 0, 0.5], ["Pd", "2g", 0, 0.5, 0.8421], ["Ga", "1b", 0.5, 0.5, 0], ["Ga", "2g", 0, 0.5, 0.6173]], "relaxed_in": "r²SCAN", "starting_structure": "a calculated one from the Alexandria database"}, "values": {"filled_shells": {"La 5d": {"electrons_per_atom": 2.0, "centre_eV": -2.28, "lower_mark_eV": -6.0, "upper_mark_eV": -0.2}, "La 4f": {"electrons_per_atom": 0.2, "centre_eV": -1.91, "lower_mark_eV": -4.2, "upper_mark_eV": -0.2}, "Pd 4d": {"electrons_per_atom": 9.3, "centre_eV": -3.34, "lower_mark_eV": -4.4, "upper_mark_eV": -2.3}, "Ga 4s": {"electrons_per_atom": 1.3, "centre_eV": -6.46, "lower_mark_eV": -7.7, "upper_mark_eV": -1.8}, "Ga 4p": {"electrons_per_atom": 2.3, "centre_eV": -2.34, "lower_mark_eV": -4.5, "upper_mark_eV": -0.3}}, "states_at_the_fermi_level_per_eV_per_atom": 0.64, "mean_states_per_eV_per_atom_in_ranges_from_the_fermi_level": {"−1.5 to 0 eV": 0.46, "−0.3 to 0 eV": 0.67, "0 to 0.3 eV": 0.66, "0 to 1.5 eV": 0.65}, "shares_at_the_fermi_level_percent": {"Ga 4p": 34, "La 5d": 28, "Pd 4d": 16, "Ca 3d": 7, "La 4f": 3, "Ga 4s": 2, "the rest": 10}, "states_at_the_fermi_level_per_eV_per_atom_of_its_element": {"Ca 3d": 0.43, "La 5d": 0.9, "La 4f": 0.097, "Pd 4d": 0.26, "Ga 4s": 0.052, "Ga 4p": 0.72}}, "ground_state": {"method": "r²SCAN", "program": "our DFT code", "energy_above_hull_meV_per_atom": 65, "magnetic_order": "none"}, "notes_on_the_results": {"notes": ["Within 1.5 eV of the Fermi level the density of states, per eV and atom and averaged over about 0.1 eV, is highest (0.88) at +0.75 eV. Within 1.5 eV of the Fermi level it is lowest (0.25) at −1.15 eV."]}, "run_times": {"this_property": ["Our DFT code, r²SCAN single point with density of states, 2 runs (10 atoms, 256 k-points, 1,350-point k-mesh for the density of states): 47 to 69 s each on 16 vCPUs (Intel Xeon).", "Of these, the runs added for the analysis of the shells (methods run: r²SCAN) used 18 vCPU-minutes.", "Of these, the runs added for the analysis of the Fermi level (methods run: r²SCAN) used 13 vCPU-minutes.", "A calculation may also rest on runs that weren't added for it."]}}